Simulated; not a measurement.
{"formula": "SrAu6Zn", "space_group": "P4/mmm", "property": "Mössbauer parameters", "of": {"nucleus": "197Au"}, "method": {"name": "r²SCAN", "program": "dft", "known_error": "Those of linear gold(I) were 11 to 38% too small, and those of square-planar gold(III) up to 1.9 mm/s off, most of all where the measured one is near zero."}, "notes": ["Spin–orbit coupling is left out, which can move the gradients at and beside Au. In our tests it moved some heavy elements' by next to nothing, and Bi's in Bi₂Se₃ by over half.", "The line was fitted to shifts from −1.47 to +2.45 mm/s, so one outside that range may be further off."], "structure": {"cell": {"a": 4.095, "c": 9.914}, "sites": [["Sr", "1a", 0, 0, 0], ["Au", "2h", 0.5, 0.5, 0.1352], ["Au", "4i", 0, 0.5, 0.3344], ["Zn", "1b", 0, 0, 0.5]], "relaxed_in": "r²SCAN", "starting_structure": "a calculated one from the Alexandria database"}, "values": {"sites": {"Au1": {"isomer_shift_mm_per_s": null, "quadrupole_splitting_mm_per_s": -3.79, "Vzz_1e21_V_per_m2": -35.8, "asymmetry": 0, "Vzz_axis": "along c (towards a neighbouring Au)"}, "Au2": {"isomer_shift_mm_per_s": null, "quadrupole_splitting_mm_per_s": 1.26, "Vzz_1e21_V_per_m2": 11.5, "asymmetry": 0.44, "Vzz_axis": "along c"}}}, "ground_state": {"method": "r²SCAN", "program": "dft", "energy_above_hull_meV_per_atom": 75, "magnetic_order": "none"}, "notes_on_the_results": {"notes": ["The parameters are for atoms at rest. Velocities are for the γ ray of 77.3 keV. The splitting has the sign of eQVzz, for the ground level's tabulated quadrupole moment Q of +547 mb (Stone, IAEA, INDC(NDS)-0833, 2021). A site's number counts its element's sites in the structure's order.", "At Au1 the isomer shift comes out as +3.95 mm/s.", "At Au2 the isomer shift comes out as +1.57 mm/s.", "By Löwdin's projections in the DFT code, Au1's d orbitals hold 9.73 electrons, and dxy + dx²−y² − (dxz + dyz)/2 − dz² is +0.03, with z along the axis of Vzz; Au2's d orbitals hold 9.77 electrons, and dxy + dx²−y² − (dxz + dyz)/2 − dz² is −0.02, with z along the axis of Vzz. These counts move charge from anions to cations, so they compare only between sites with like neighbours, and to about 0.03 electron. A positive imbalance makes Vzz more positive, but uneven p orbitals, which aren't counted, often outweigh it.", "The isomer shift is against a source in Pt, from the density at the nucleus by a straight line that is fitted to the measured shifts of 12 sites. It misses those by nearly a fifth of their range, so the shift isn't given as a value."]}, "run_times": {"this_property": ["r²SCAN single point with electric field gradients (8 atoms, 2,352 k-points): 53 s on 4 vCPUs (Intel Xeon).", "r²SCAN single point with electric field gradients on a coarser k-mesh as a check (8 atoms, 1,152 k-points): 60 s on 4 vCPUs (Intel Xeon).", "r²SCAN single point (8 atoms, 576 k-points): 32 s on 4 vCPUs (Intel Xeon).", "Together these used 9.7 vCPU-minutes."]}}